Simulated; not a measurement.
{"formula": "Sr3AlBi3", "space_group": "Cmce", "property": "orbital make-up of the electronic states", "method": {"name": "r²SCAN+rVV10, with Löwdin's projections of the states", "program": "our DFT code", "known_error": "In our tests on 61 crystals, our DFT code and VASP agreed within 0.05 eV on a centre and 1 point on a share nine times in ten, but another choice of orbitals often changes a share by 10 to 60% of itself, and typically moves a centre by 0.1 eV, or by 0.3 for an early metal's d and 0.7 for a metal's p."}, "notes": ["Our DFT code projects the states on free atoms' orbitals, made orthogonal by Löwdin's method, and our own script averages over energy, so counts and shares are approximate.", "A shell's centre is the mean energy of the middle 80% of its filled states, over all its element's atoms, and its marks are the means around their 10% and 90% points. Its count includes its share of the bonds, so a formally empty shell has one too.", "Energies are from the valence-band top, and states are counted down to −17 eV. A shell may have gaps between its marks, so its centre is a mean and needn't be a level. Weight in a distant band can pull a mark far out, and the centre too.", "The shares of the highest filled and the lowest empty state are means over any states that are degenerate with them. Those within 0.3 eV can differ, since a flatter band nearby can outweigh that state.", "The rest of the states lies in shells that aren't named, such as most elements' outer s, or in no orbital, as between the atoms. Most metals' empty p shells aren't projected on, so their neighbours' counts and shares take in part of that weight.", "The empty d shell of Sr is projected on for the shares, and not for the counts.", "The d shell of Sr is wide enough to take in part of the neighbours' states, so its weight in the filled states can be too high.", "These states are calculated without spin–orbit coupling, which would split Bi 6p, and could mix or swap the make-up of the band edges.", "The remaining notes are on the crystal's structure and ground state.", "The ground state's band edges weren't searched for again with spin–orbit coupling, so its gap with that may be too wide. The ground state's two gaps alone don't show whether spin–orbit coupling has inverted the bands.", "Without spin–orbit coupling, the gap in r²SCAN+rVV10 of a compound of Pb, Bi or Po can be far wider than the real one, as it is in PbTe and Bi₂Te₃.", "With spin–orbit coupling a gap in r²SCAN+rVV10 is usually too narrow, unless the bands are inverted, so it needn't be nearer the real one than the gap without."], "structure": {"cell": {"a": 20.786, "b": 7.015, "c": 13.757}, "sites": [["Sr", "8f", 0, 0.1924, 0.1441], ["Sr", "16g", 0.1755, 0.1995, 0.8716], ["Al", "8d", 0.4135, 0, 0], ["Bi", "8f", 0, 0.2143, 0.3897], ["Bi", "16g", 0.1612, 0.2146, 0.6242]], "relaxed_in": "r²SCAN+rVV10", "starting_structure": "a calculated one from the Alexandria database"}, "values": {"filled_shells": {"Al 3p": {"electrons_per_atom": 2.1, "centre_eV": null, "lower_mark_eV": null, "upper_mark_eV": -1.7}, "Bi 6s": {"electrons_per_atom": 1.7, "centre_eV": -10.36, "lower_mark_eV": -11.1, "upper_mark_eV": -8.1}, "Bi 6p": {"electrons_per_atom": 4.5, "centre_eV": -1.6, "lower_mark_eV": -3.7, "upper_mark_eV": -0.6}}, "shares_within_0.3_eV_of_the_valence_band_top_percent": {"Bi 6p": 84, "Sr 4d": 11, "Al 3p": 1, "the rest": 3}, "shares_within_0.3_eV_of_the_conduction_band_bottom_percent": {"Sr 4d": 61, "Bi 6p": 18, "Al 3p": 3, "Bi 6s": 1, "the rest": 17}, "shares_of_the_highest_filled_state_percent": {"Bi 6p": 89, "Sr 4d": 7, "the rest": 4}, "shares_of_the_lowest_empty_state_percent": {"Sr 4d": 65, "Bi 6p": 16, "Bi 6s": 1, "the rest": 18}}, "ground_state": {"method": "r²SCAN+rVV10", "program": "our DFT code", "energy_above_hull_meV_per_atom": 0, "magnetic_order": "none"}, "notes_on_the_results": {"notes": ["Part of Al 3p lies far down, among the s bands, which pull its lower mark down to −10.5 eV, and can pull its centre too, which comes out at −4.04 eV, so neither is given as a value."]}, "run_times": {"this_property": ["Our DFT code, r²SCAN+rVV10 single point with density of states, 2 runs (28 atoms, 75 k-points, 324-point k-mesh for the density of states): 2.8 to 4.6 min each on 16 vCPUs.", "Of these, the runs added for the analysis of the shells (methods run: r²SCAN+rVV10) used 44 vCPU-minutes.", "Of these, the runs added for the analysis of the band edges (methods run: r²SCAN+rVV10) used 74 vCPU-minutes.", "A calculation may also rest on runs that weren't added for it."]}}